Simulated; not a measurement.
{"material": "amorphous Mo₅₂Ta₂₆Si₂₂", "nominal_atomic_percent": {"Mo": 52.0, "Si": 22.0, "Ta": 26.0}, "how_its_cells_were_made": "The learned potential PET-MAD-S 1.6 cooled 6 melts of about 100 atoms (starting temperature 2700 to 3100 K) at 30 to 34 K/ps, with its pressure corrected to DFT's, to 45% of their starting temperature, and then to 300 K in a few ps. VASP, in r²SCAN at one k-point, without spin, then relaxed each glass's atoms and volume at 0 K. So fast a quench leaves more disorder than a real glass has, and the composition may really crystallise or unmix.", "cells": 6, "density": {"method": "The volume that VASP's r²SCAN gave after the learned potential's quench.", "known_error": "Against 31 measured amorphous metals it was 3% high on average, and its root-mean-square error in a change was 9%.", "g_per_cm3": 10.7}, "resistivity": {"method": "Calculated by the Kubo–Greenwood formula, in r²SCAN without spin, by our plane-wave PAW DFT code, at 500 eV on a shifted 3×3×3 mesh. The formula's delta function is broadened to a half-width of 0.1 eV at 1/e of its height. The cells' conductivities are averaged over the axes and then over the cells. The structure is VASP's relaxed one, with no thermal motion, so the temperature enters only by the Fermi function. Spin–orbit coupling, localisation beyond the cell, and a real sample's impurities, voids and surfaces are left out.", "known_error": "It narrowly missed our bar on 93 measured amorphous metals with under 40% of Mn, Fe and Co. It was about 10% low on average, and the root-mean-square error of the logarithm was 26% (32% among films), against 53% for one constant. By a split made afterwards, the 71 that are based on transition metals give 21% against 28%, with 83% of clearly different pairs in the right order, where our bar is 85%. All ten that measure over 300 µΩ cm came out at 0.4 to 0.7 of that. Only one of the 93 held nitrogen, and none was a boride or phosphide of an early transition metal.", "numerical_tests": "In tests on other cells, a 4×4×4 mesh moved seven resistivities by −2 to +7%. In PBEsol, 200 atoms moved three glasses' by about 1%, and raised a better conductor's by 19%. Our own sum on VASP's matrix elements agreed within 3% in three cells, in r²SCAN and PBEsol.", "cautions": ["Some of these results are doubtful; see the notes after them."], "at_300_k_microohm_cm": 158.0, "its_standard_error_over_the_cells": 3.0, "by_cell_microohm_cm": {"1": 161.0, "2": 160.0, "3": 145.0, "4": 166.0, "5": 154.0, "6": 167.0}, "at_other_broadenings_microohm_cm": {"0.05 eV": 164.0, "0.2 eV": 153.0, "0.4 eV": 146.0}, "notes_on_the_results": {"cautions": ["In cells 1, 2 and 6, the program found no broadening at which the conductivity is level at 300 K.", "Among the checked alloys that were calculated at 100 to 200 µΩ cm, one constant did as well as this method (22%), so a small difference from another such alloy may not be real."]}}, "thermal_conductivity": {"method": "The electrons' part is from the same Kubo–Greenwood sums, in r²SCAN without spin, by our plane-wave PAW DFT code. The vibrations' part is by the harmonic theory of Allen and Feldman, in r²SCAN without spin, by our plane-wave PAW DFT code. That relaxed the atoms of cells 1 and 2 again, and found the force constants by perturbation theory, at 500 eV and Γ with the levels smeared by 0.2 eV. They were interpolated to 4×4×4 wavevectors, and the theory's delta function was given a standard deviation of 0.55 to 0.57 meV. The structure is frozen at every temperature. Anharmonicity and the long free paths of sound waves are left out.", "known_error": "It failed our check on 17 totals from laboratories, with a root-mean-square error of the logarithm of 44%, against 42% for a guess from one resistivity for all. Without one paper's three Fe–Sn films, whose values are indirect, those are 27 and 39%. By a split made afterwards, the seven non-magnetic ones, all bulk glasses of Zr or Pd, give 9 and 15%, but are too few to judge by. The electrons' part has the resistivity's error. In five non-magnetic glasses the vibrations' part was 0.4 to 0.8 of what the measured total leaves after the Wiedemann–Franz law. Only room temperature was compared.", "total_at_300_k_w_per_m_k": 5.2, "electrons_part_at_300_k_w_per_m_k": 4.66, "their_lorenz_number_v2_per_k2": 2.46e-08, "vibrations_part_at_300_k_w_per_m_k": 0.54, "total_by_temperature_w_per_m_k": {"100 K": 1.97, "150 K": 2.81, "200 K": 3.61, "250 K": 4.4, "300 K": 5.2, "400 K": 6.81, "500 K": 8.46, "600 K": 10.1}}, "thermopower": {"method": "The same Kubo–Greenwood sums, in r²SCAN without spin, by our plane-wave PAW DFT code.", "known_error": "It isn't converged in the mesh or the broadening, and halving or doubling that flipped its sign in about a third of 270 alloys. In three papers' nine glasses, eight of them based on Ca or Ga, its sign was right, and its root-mean-square error was 4 µV/K, against 6 for guessing zero. It didn't follow their changes with composition.", "at_300_k_microvolt_per_k": 0.4, "its_standard_error_over_the_cells": 2.0, "at_other_broadenings_microvolt_per_k": {"0.05 eV": -1.0, "0.2 eV": 0.5}}, "density_of_states": {"method": "Our sums over the same levels, in r²SCAN without spin, by our plane-wave PAW DFT code, each broadened by exp(−x²/s²) with s = 0.15 eV, and counting both spins.", "known_error": "It wasn't checked against measurements. A measured Sommerfeld coefficient is larger than the bare one, by the electrons' coupling to vibrations and spins.", "at_the_fermi_level_per_ev_and_atom": 0.64, "bare_sommerfeld_coefficient_mj_per_k2_and_mole_of_atoms": 1.5, "by_depth_below_the_fermi_level_per_ev_and_atom": {"0.5 eV": 0.76, "1 eV": 0.87, "1.5 eV": 0.97, "2 eV": 1.05, "2.5 eV": 1.09, "3 eV": 1.01, "3.5 eV": 0.88, "4 eV": 0.76, "4.5 eV": 0.63, "5 eV": 0.51, "5.5 eV": 0.42, "6 eV": 0.32, "6.5 eV": 0.15, "7 eV": 0.0, "7.5 eV": 0.0, "8 eV": 0.06}}, "thermodynamics": {"method": "Our harmonic sums over the modes of cells 1 and 2, in r²SCAN without spin, by our plane-wave PAW DFT code, at constant volume and with no part for electrons or spins.", "known_error": "They weren't checked against measurements. They leave out anharmonicity, expansion, the glass transition and the configurational entropy.", "heat_capacity_j_per_g_k": {"100 K": 0.14, "150 K": 0.18, "200 K": 0.202, "250 K": 0.214, "300 K": 0.222, "400 K": 0.23, "500 K": 0.234, "600 K": 0.236}, "vibrational_entropy_at_300_k_j_per_k_and_mole_of_atoms": 31.6, "zero_point_energy_mev_per_atom": 36.0}, "run_times": ["r²SCAN ground state and Kubo–Greenwood sums in our DFT code, 6 runs (100 atoms): 205 to 289 s each on 16 vCPUs (AMD EPYC).", "r²SCAN relaxation, perturbation theory and Allen–Feldman sums in our DFT code, 2 runs (100 atoms): 565 to 724 s each on 16 vCPUs (AMD EPYC)."]}